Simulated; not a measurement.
{"formula": "La2Ag3Ga5", "space_group": "Ibam", "property": "plasma frequency and Fermi velocity", "method": {"name": "r²SCAN", "program": "The DFT code and BoltzTraP2 26.3.1", "known_error": "In our tests on 28 metals, its plasma frequencies missed the measured ones by 13% in the median and were mostly too high, most of all in the magnets Fe and FeSn, at 1.7 and 2.6 times the measured."}, "notes": ["BoltzTraP2 interpolated the bands from 13200 irreducible k-points. The sums over the Fermi surface are at 300 K, without spin–orbit coupling. The plasma frequency is Drude's, unscreened. All electrons are taken to have one mean free path λ, which isn't calculated. Correlations that make electrons heavier are left out."], "values": {"plasma_frequency_eV": 3.75, "rms_fermi_velocity_1e5_m_per_s": 5.17, "resistivity_times_mean_free_path_1e-16_ohm_m2": 19.4, "lowest_plasma_frequency_eV": 3.37, "highest_plasma_frequency_eV": 4.22, "resistivity_times_mean_free_path_along_best_axis_1e-16_ohm_m2": 16.2, "resistivity_times_mean_free_path_along_worst_axis_1e-16_ohm_m2": 23.0}, "structure": {"cell": {"a": 10.608, "b": 12.683, "c": 6.186}, "sites": [["La", "8j", 0.2356, 0.3726, 0], ["Ag", "4a", 0, 0, 0.25], ["Ag", "8j", 0.1127, 0.6357, 0], ["Ga", "4b", 0.5, 0, 0.25], ["Ga", "8g", 0, 0.2258, 0.25], ["Ga", "8j", 0.1487, 0.1179, 0]], "relaxed_in": "r²SCAN", "starting_structure": "a calculated one from the Alexandria database"}, "ground_state": {"method": "r²SCAN", "program": "dft", "energy_above_hull_meV_per_atom": 27, "magnetic_order": "none"}, "notes_on_the_results": {"notes": ["The plasma frequency is 4.22 eV along c, 3.61 along b and 3.37 along a, with a root mean square of 3.75. On their own k-mesh, these sums have 0.42 states per eV and atom at the Fermi level.", "The resistivity times λ is 16.2 × 10⁻¹⁶ Ω m² along c, 20.4 along b and 23.0 along a, with a harmonic mean of 19.4."]}, "run_times": {"this_property": ["r²SCAN single point with band energies, 27 runs (20 atoms, 135 k-points): from 23 s (bands at 98 k-points) to 5.8 min (bands at 1,200 k-points) on 16 vCPUs, summing to 73 min.", "BoltzTraP2, band interpolation and Boltzmann transport, 5 runs (20 atoms, 9 bands): from 3 s (38 irreducible k-points) to 23 s (1,718 irreducible k-points) on 4 vCPUs (AMD EPYC), summing to 44 s.", "BoltzTraP2, band interpolation and Boltzmann transport, 2 runs (20 atoms, 9 bands): 49 s (4,508 irreducible k-points) and 12 min (13,200 irreducible k-points) on 32 vCPUs.", "Together these used 27 vCPU-hours."]}}